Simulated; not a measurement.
{"formula": "AgGeSbO5", "space_group": "C2/c", "property": "orbital make-up of the electronic states", "method": {"name": "r²SCAN, with Löwdin's projections of the states", "program": "our DFT code", "known_error": "In our tests on 61 crystals, our DFT code and VASP agreed within 0.05 eV on a centre and 1 point on a share nine times in ten, but another choice of orbitals often changes a share by 10 to 60% of itself, and typically moves a centre by 0.1 eV, or by 0.3 for an early metal's d and 0.7 for a metal's p."}, "notes": ["Our DFT code projects the states on free atoms' orbitals, made orthogonal by Löwdin's method, and our own script averages over energy, so counts and shares are approximate.", "A shell's centre is the mean energy of the middle 80% of its filled states, over all its element's atoms, and its marks are the means around their 10% and 90% points. Its count includes its share of the bonds, so a formally empty shell has one too.", "What a shell has below the lowest energy that is counted, as in the 2s bands of N, O and F, is left out, so its count can be short.", "Energies are from the valence-band top, and states are counted down to −12 eV, or −17 for Ge 4s and Sb 5s. A shell may have gaps between its marks, so its centre is a mean and needn't be a level. Weight in a distant band can pull a mark far out, and the centre too.", "The shares of the highest filled and the lowest empty state are means over any states that are degenerate with them. Those within 0.3 eV can differ, since a flatter band nearby can outweigh that state.", "These states are calculated without spin–orbit coupling, which would split Sb 5p.", "The remaining notes are on the crystal's structure and ground state.", "r²SCAN puts Cu's and Ag's filled d levels too high, so such a compound's gap is typically 0.8 to 1.5 eV too narrow, and can close."], "caution": "Some of these results are doubtful; see the notes after them.", "structure": {"cell": {"a": 6.84, "b": 8.999, "c": 7.301, "beta": 115.1}, "sites": [["Ag", "4e", 0, 0.3361, 0.25], ["Ge", "4e", 0, 0.6876, 0.25], ["Sb", "4a", 0, 0, 0], ["O", "4e", 0, 0.0754, 0.25], ["O", "8f", 0.1061, 0.2003, 0.6164], ["O", "8f", 0.1964, 0.4319, 0.9195]], "relaxed_in": "r²SCAN", "starting_structure": "a calculated one from the Alexandria database"}, "values": {"filled_shells": {"Ag 4d": {"electrons_per_atom": 9.9, "centre_eV": -1.16, "lower_mark_eV": -3.2, "upper_mark_eV": -0.3}, "Ge 4s": {"electrons_per_atom": 0.5, "centre_eV": -8.81, "lower_mark_eV": -10.7, "upper_mark_eV": -6.0}, "Ge 4p": {"electrons_per_atom": 1.0, "centre_eV": -5.61, "lower_mark_eV": -7.6, "upper_mark_eV": -3.3}, "Sb 5s": {"electrons_per_atom": 0.7, "centre_eV": -9.84, "lower_mark_eV": -11.0, "upper_mark_eV": -6.4}, "Sb 5p": {"electrons_per_atom": 1.1, "centre_eV": -6.41, "lower_mark_eV": -8.7, "upper_mark_eV": -3.7}, "O 2p": {"electrons_per_atom": 5.1, "centre_eV": -3.93, "lower_mark_eV": -7.5, "upper_mark_eV": -1.8}}, "shares_within_0.3_eV_of_the_valence_band_top_percent": {"Ag 4d": 68, "O 2p": 28, "the rest": 2}, "shares_within_0.3_eV_of_the_conduction_band_bottom_percent": {"Sb 5s": 24, "O 2p": 18, "Ge 4s": 13, "Ag 4d": 1, "the rest": 42}, "shares_of_the_highest_filled_state_percent": {"Ag 4d": 64, "O 2p": 33, "the rest": 2}, "shares_of_the_lowest_empty_state_percent": {"Sb 5s": 24, "O 2p": 15, "Ge 4s": 14, "Ag 4d": 1, "the rest": 45}}, "ground_state": {"method": "r²SCAN", "program": "our DFT code", "energy_above_hull_meV_per_atom": 17, "magnetic_order": "none"}, "notes_on_the_results": {"notes": ["The rest of the states lies in shells that aren't named, such as most elements' outer s, or in no orbital, as between the atoms. At the conduction-band bottom it is so large that the named shells are a poor description. Most metals' empty p shells aren't projected on, so their neighbours' counts and shares take in part of that weight."]}, "run_times": {"this_property": ["Our DFT code, r²SCAN single point with density of states (16 atoms, 180 k-points, 1,089-point k-mesh for the density of states): 35 s on 16 vCPUs (AMD EPYC)."]}}